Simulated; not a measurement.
{"fragment": "Cl", "formula": "Cl", "covered_by": "Mo*, 24 in the cell, or 17.7 a nm²", "face": "Mo₃Si(110)", "about": "Part of a network of reactions for the thermal atomic layer deposition of Mo3Si on itself. The slab was cut from the crystal at rev-vdW-DF2's lattice (a = 4.891 Å), and is 6.7 Å thick, with its lowest 44% of atoms held and Si outermost. In rev-vdW-DF2 it had the lowest surface energy of 15 endings of 5 low-index faces that aren't polar, each in its smallest cell, at chemical potentials midway between those of the film's equilibria with its two neighbouring solids. In rev-vdW-DF2's tests of this slab with Cl, CO and an adatom, a finer k-mesh than the energies' moved an energy of adsorption by up to 0.008 eV (0.5%), a wider cell (where the site was the same) by 0.005 eV (0.3%), and more held layers by 0.05 eV (3.1%), where the percentages are of those energies' mean size.", "method": "Plane-wave PAW DFT in our DFT code. rev-vdW-DF2 made the structures and vibrations, from starts that learned potentials proposed, and r²SCAN+rVV10, optB88-vdW and RPBE are single points on those structures. optB88-vdW is close kin to rev-vdW-DF2, so their agreement shows little. RPBE has no dispersion, so it binds large fragments too weakly, to the slab and to each other. A star marks what is adsorbed. Energies are electronic, with no zero-point energy unless they say so. PET-MAD ran with D3 dispersion. The slab is Mo48Si24, with its lowest 32 atoms held, in a cell of 1.35 nm² by 25 Å, with a dipole correction. Its k-mesh is 2×2 shifted for structures and 3×3 shifted for energies, which are extrapolated from a Gaussian smearing of 0.2 eV. Each energy had a search for lower electronic states. rev-vdW-DF2's also tested for a magnet, and the other methods have spin only where it found one. In a bond or a structure the slab's atoms are marked (s) and the layer's (l), and z is from the slab's highest atom under the layer alone. Atoms count as bonded within 1.22 times the sum of their covalent radii plus 0.1 Å, and hollows of different stacking aren't told apart. Wavenumbers are with the slab held still, so by the reduced mass the stretch of a bond to one of its atoms is too low, by up to about half where that atom is much the lighter. The layer is held still too, so the stretch of a heavy atom's bond to one of its light atoms can be several times too low. The layer serves as the surface. Its atoms stay near their places in the lowest arrangement found in which all touch the slab, and none of the slab's moves by over about 1.8 Å. Each energy is taken against that layer alone. Whatever the equation names is added to the whole layer. Whether such a layer would form, or last at a process's temperature, isn't tested here.", "the_layer_alone_in_rev-vdW-DF2": {"copies_by_their_bonds": {"Mo to 3 Mo and 3 Si": 8, "Mo to 2 Mo and 2 Si": 8, "Mo to 1 Si": 8}, "contacts_of_bonding_length_between_copies": {"Mo–Mo": 80}}, "known_errors": ["Against 9 binding energies of H, O and small molecules on Ru, Rh and Ir, derived from measurements, the mean absolute error was 0.33 eV (29% of the mean size) in rev-vdW-DF2, 0.49 (43%) in r²SCAN+rVV10, 0.33 (29%) in optB88-vdW and 0.29 (25%) in RPBE. In rev-vdW-DF2, all of them were too strong. RPBE's error is mostly that of NH₃ and two alkanes, which it binds too weakly or not at all. In rev-vdW-DF2, 7 differences between them of over 0.2 eV (0.61 on average) were 25% off, and 100% had the right sign. So rev-vdW-DF2 missed our pass mark (0.2 eV and 25%, with differences under 50% off and 85% right in sign). Trends between faces are barely tested. No measured case had a halogen, a precursor or a large ligand, or was on Mo or a compound.", "That check is of clean faces. Among spectators only two values were checked, water's binding among O on Ru and CO's barrier to burning among O on Rh (with 0.44 of a layer, against the measured 0.5), and the mean absolute error was 0.18 eV (20% of the mean size) in rev-vdW-DF2, 0.33 (37%) in r²SCAN+rVV10, 0.18 (21%) in optB88-vdW and 0.27 (30%) in RPBE. These are too few for a pass.", "A lower arrangement may exist. A fragment that is no step's reactant has seldom had such a start.", "Of 161 random states and tops on covered faces, a search twice as long from another seed found one lower by over 0.1 eV for 29 (18%), by 1.12 eV at most, and only a higher one for 25. It found one for 1 of the 2 that had none.", "In 14 random cases with no spin in the narrower cells, VASP's r²SCAN+rVV10 gave the saddles' heights over their two ends within 0.008 eV of this program's on average (1.0% of their mean size), and 0.04 eV at worst."], "search": "The learned potential PET-MAD relaxed 32 starts. Another learned potential relaxed the lowest again, with more starts. DFT relaxed 2 of the proposed structures.", "reaction": "Cl(g) → Cl*", "its_energy_eV": {"covered": {"rev-vdW-DF2": -5.17, "r²SCAN+rVV10": -5.41, "optB88-vdW": -5.15, "RPBE": -4.74, "range": "0.67 eV, 13% of their mean size (0.26 eV without RPBE)", "signs": "agree"}, "clean": {"rev-vdW-DF2": -3.34, "r²SCAN+rVV10": -3.35, "optB88-vdW": -3.31, "RPBE": -2.87}}, "rise_from_the_clean_face_eV": {"rev-vdW-DF2": -1.82, "r²SCAN+rVV10": -2.06, "optB88-vdW": -1.84, "RPBE": -1.87, "range": "0.24 eV, 13% of their mean size (0.24 eV without RPBE)", "signs": "agree"}, "in_rev-vdW-DF2": {"bonded": "Cl to 2 Mo", "bonded_on_the_clean_face": "Cl to 1 Mo and 1 Si", "bonds_to_the_slab_Å": {"Cl1–Mo(l)": [2.47, 2.47]}, "bader_charge_e": -0.61, "work_function_eV": {"the_layer_alone": 4.19, "with_it": 4.35}, "wavenumbers_cm-1": "78 152 263", "structure_Å": "Cl1 0.00 0.00 4.55; Mo(l) 1.47 0.23 2.58; Mo(l) -1.47 -0.23 2.58"}, "run_times": ["a search for a fragment's layers with the learned potential PET-MAD (100 atoms): 3,486 s on 16 vCPUs (AMD EPYC).", "anneals by molecular dynamics, and relaxations with a learned potential, and not DFT (96 atoms): 92 s on one shared H100.", "relaxations with a learned potential, and not DFT, 2 runs (96 to 97 atoms): 1 to 4 s each on one shared H100.", "rev-vdW-DF2 relaxation of a slab in our DFT code, 6 runs (96 to 97 atoms): 210 to 325 s each on 16 vCPUs (AMD EPYC).", "rev-vdW-DF2 single point on a slab in our DFT code, with a search for lower electronic states, 4 runs (96 to 97 atoms): 31 to 1,290 s each on 16 vCPUs (AMD EPYC, Intel Xeon).", "a search for a fragment's poses with the learned potential PET-MAD (97 atoms): 139 s on 16 vCPUs (Intel Xeon).", "r²SCAN+rVV10 single point on a slab in our DFT code, with a search for lower electronic states, 2 runs (96 to 97 atoms): 244 to 258 s each on 16 vCPUs (AMD EPYC).", "optB88-vdW single point on a slab in our DFT code, with a search for lower electronic states, 2 runs (96 to 97 atoms): 86 to 159 s each on 16 vCPUs (AMD EPYC, Intel Xeon).", "RPBE single point on a slab in our DFT code, with a search for lower electronic states, 2 runs (96 to 97 atoms): 65 to 129 s each on 16 vCPUs (Intel Xeon).", "rev-vdW-DF2 force constants of an adsorbate by finite differences in our DFT code (97 atoms): 161 s on 16 vCPUs (AMD EPYC)."]}